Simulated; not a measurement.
{"formula": "TlNO2", "space_group": "P3_121", "property": "dielectric response", "method": {"name": "r²SCAN perturbation theory, at 0 K", "program": "dft", "known_error": "In our tests against measurements, in r²SCAN, electronic permittivities of main-group and closed-shell compounds were typically 4% too high (65 crystals), and static ones from 20 to 40 were 16% off (20, mostly measured at room temperature)."}, "notes": ["The indices and the reflectance, at normal incidence, hold well below the gap and above the vibrations, and the polarisability is by Clausius and Mossotti's relation. A single permittivity is a mean over directions, and the single index and the reflectance follow from the mean electronic permittivity. The principal indices are listed lowest first, and the birefringence is their spread.", "Tensors have x along a and y in the plane of a and b, and a Born tensor is that of the atom at its site's listed position, with a row for each direction of the field.", "The listed frequencies are harmonic, at Γ and transverse, with each degenerate set given once. Stability away from Γ wasn't calculated.", "The static permittivity is for a cell that keeps its shape, so it leaves out any part from a piezoelectric strain.", "The values leave out spin–orbit coupling.", "The remaining notes are on the crystal's structure and ground state.", "The gap in r²SCAN is typically 20 to 30% too narrow, by our tests."], "values": {"static_permittivity": 22.4, "electronic_permittivity": 4.1, "ionic_permittivity": 18.3, "refractive_index": 2.03, "principal_refractive_indices": [2.016, 2.016, 2.047], "birefringence": 0.031, "reflectance_below_the_gap": 0.115, "electronic_polarisability_Å3_per_formula_unit": 7.97, "static_permittivity_tensor": [[19.0, 0, 0], [0, 19.0, 0], [0, 0, 29.2]], "electronic_permittivity_tensor": [[4.06, 0, 0], [0, 4.06, 0], [0, 0, 4.19]], "born_charges_e": [{"site": "Tl", "mean": 1.88, "tensor": [[1.85, 0, 0], [0, 1.93, 0.1], [0, -0.13, 1.86]]}, {"site": "N", "mean": 0.97, "tensor": [[0.01, 0, 0], [0, 0.76, 1.84], [0, 1.79, 2.15]]}, {"site": "O", "mean": -1.43, "tensor": [[-1.11, -0.75, 0.7], [-0.12, -1.16, 0.37], [0.22, 1.11, -2.0]]}], "infrared_active_frequencies_cm-1": [22, 40, 42, 59, 72, 97, 100, 113, 127, 146, 160, 195, 216, 824, 1223, 1245, 1322], "permittivity_that_each_adds": [0.52, 0.46, 0.9, 7.59, 7.51, 0.85, 0.0, 0.02, 0.0, 0.02, 0.05, 0.01, 0.04, 0.0, 0.19, 0.09, 0.0], "other_optical_frequencies_cm-1": [48, 105, 136, 824, 1326], "highest_polar_longitudinal_frequency_cm-1": 1322}, "structure": {"cell": {"a": 5.564, "c": 7.343}, "sites": [["Tl", "3a", 0.2953, 0, "1/3"], ["N", "3b", 0.3103, 0, "5/6"], ["O", "6c", 0.123, 0.4933, 0.0475]], "relaxed_in": "r²SCAN", "starting_structure": "a calculated one from the Materials Project"}, "ground_state": {"method": "r²SCAN", "program": "dft", "energy_above_hull_meV_per_atom": 143, "magnetic_order": "none"}, "notes_on_the_results": {"notes": ["Of the 18.3 that the ions add to the mean permittivity, 7.59 comes from the vibration at 59 cm⁻¹ (kinetic energy 56% O, 25% N and 19% Tl) and 7.51 from that at 72 cm⁻¹ (55% O, 25% N and 21% Tl). The lowest vibration that adds 0.1 or more is at 22 cm⁻¹ (94% Tl), and adds 0.52. The polar vibrations' mean frequency, weighted by what each adds and taken over inverse squares, is 57 cm⁻¹.", "The lowest optical vibration's kinetic energy is 94% Tl, and the highest one's 51% N and 49% O."]}, "run_times": {"this_property": ["r²SCAN DFPT Γ-point phonons, permittivity and Born charges with their ground state (12 atoms, 100 k-points, further k-points of its own for the field's response): 35 s on 16 vCPUs (AMD EPYC)."]}}